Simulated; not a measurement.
{"formula": "InAl3As4", "space_group": "P-43m", "property": "a dopant's or impurity's charge states, levels and formation energy", "of": {"defect": "Er on Al's site"}, "series": ["Guests on Al's site in InAl3As4 (P-43m)", "Er on Al's site in different crystals"], "results": {"r²SCAN": {"method": {"name": "r²SCAN supercell at one k-point, searched from several starting structures in PBEsol, corrected for its size, and set against HSE06's band edges, with the energies of the states that are stable or nearly so from a larger supercell of 96 atoms, with the 4f electrons of Er held in the core, as many as Er³⁺ has", "program": "VASP 6.6.1 for the supercells and the alignment of the band edges, and our DFT code for the host's permittivities, gap in HSE06 and competing phases, with our own scripts for the search, the relaxations and the size correction", "known_error": "As it's run here, against 16 measured levels of s and p elements on a site (12 in Si or Ge), this method was 0.09 eV off on average, or 7% of the gap (34% at worst), where guessing mid-gap is 31% off. That passed our mark. It gave no value for 2 more. The tests of the method as it's run here weren't blind: the calculation, and our rules for which values count, were refined after results on those cases had been seen, though nothing was fitted to them. Any level at which the 4f shell of Er gains or loses an electron is missing, and so is any charge that needs one. Formation energies were checked only for 8 interstitial 3d metals in Si, and were 0.43 eV (16%) from measured ones on average, and mostly too low.", "formation_energies": "They are VASP's, all raised by 0.05 eV, which is our DFT code's difference from it on single points at a charge of 0, each with its own elements. That is because VASP's PAW files here are lighter."}, "values": {"host_band_gap_in_HSE06_eV": 2.15, "stable_charges": [0], "transition_levels": [], "formation_energy_with_fermi_level_at_valence_band_top_eV": {"+1": 2.61, "0": 1.77, "-1": 4.28, "-2": 7.03}, "formation_energy_with_fermi_level_in_mid_gap_eV": 1.77, "growth_for_these_energies": {"favours_the_defect": "most", "chemical_potentials_from_elements_at_0_K_eV": {"Er": -3.52, "Al": -1.25}, "in_equilibrium_with": ["the phases into which the crystal would decompose, in its place", "solid AlAs from the Materials Project", "solid ErAs from the Materials Project"]}}, "bader_charges": {"method": "Bader's partition of r²SCAN's density in our DFT code, on VASP's structures and spins, in units of e. They are usually much smaller than formal charges.", "by_the_cell's_charge": {"0": {"guest": 1.73, "atom_that_it_replaces": 2.09, "nearest_neighbours": [{"element": "As", "count": 4, "mean_charge": -1.7, "in_the_perfect_crystal": -1.78}]}}}, "second_code": {"method": "Our DFT code repeated the stable states in r²SCAN as single points on VASP's structures and spins, with its own PAW files and its own energies of the elements. It then searched each for a lower electronic state, with the spin free and the atoms held. The structures, the band edges, any change in a larger supercell and any hydrogen-like estimate are taken from the first calculation, so those aren't checked.", "formation_energy_from_the_elements_in_mid_gap": {"VASP_eV": -0.56, "dft_eV": -0.5, "difference_as_percent": 9.7}, "search_by_charge": {"0": "It found no state more than 0.05 eV lower."}}}, "HSE06": {"method": {"name": "HSE06 supercell at one k-point, with the atoms relaxed from where r²SCAN left them after a search in PBEsol, and corrected for its size, with r²SCAN's changes of energy in a larger supercell of 96 atoms, with the 4f electrons of Er held in the core, as many as Er³⁺ has", "program": "Our DFT code, after the semilocal runs in VASP 6.6.1, with our own scripts for the search, the relaxations and the size correction", "known_error": "As it's run here, against 18 measured levels of s and p elements on a site (13 in Si or Ge), this method was 0.08 eV off on average, or 9% of the gap (36% at worst), and mostly too high, where guessing mid-gap is 32% off. That passed our mark. The tests of the method as it's run here weren't blind: the calculation, and our rules for which values count, were refined after results on those cases had been seen, though nothing was fitted to them. Any level at which the 4f shell of Er gains or loses an electron is missing, and so is any charge that needs one."}, "values": {"host_band_gap_eV": 2.15, "stable_charges": [0], "transition_levels": []}}, "DD-RSH-CAM": {"method": {"name": "DD-RSH-CAM supercell at one k-point, with the atoms relaxed from where r²SCAN left them after a search in PBEsol, and corrected for its size, with r²SCAN's changes of energy in a larger supercell of 96 atoms, with the 4f electrons of Er held in the core, as many as Er³⁺ has", "program": "Our DFT code, after the semilocal runs in VASP 6.6.1, with our own scripts for the search, the relaxations and the size correction", "known_error": "As it's run here, against 16 measured levels of s and p elements on a site (13 in Si or Ge), this method was 0.10 eV off on average, or 10% of the gap (42% at worst), and mostly too high, where guessing mid-gap is 31% off. That passed our mark. It gave no value for 2 more. The tests of the method as it's run here weren't blind: the calculation, and our rules for which values count, were refined after results on those cases had been seen, though nothing was fitted to them. Any level at which the 4f shell of Er gains or loses an electron is missing, and so is any charge that needs one."}, "values": {"host_band_gap_eV": 2.26, "stable_charges": [0], "transition_levels": []}}}, "agreement": "The functionals r²SCAN, HSE06 and DD-RSH-CAM agree that this defect stays neutral, with no donor or acceptor level. These results aren't independent: the hybrids start from r²SCAN's structures and spins, or from each other's, and try no other charge, and r²SCAN takes HSE06's band edges.", "formation_energy_from_the_elements_in_mid_gap": {"about": "The guest comes from its element at 0 K, and any atom that it replaces returns to its own, so no compound limits their chemical potentials. The Fermi level is in the middle of HSE06's gap, and each method has its own lowest charge there. The elements have r²SCAN's structures and magnetic orders in each method, but for weak moments and moves worth under 0.05 eV, and any change that r²SCAN found in a larger supercell is added in each. Unless it's noted otherwise, the r²SCAN and rev-vdW-DF2 values are VASP's, shifted by our DFT code's difference from it on single points in r²SCAN. The HSE06 value comes from the same code and supercells as its levels, with no dispersion forces. The rev-vdW-DF2 value comes from single points in VASP on r²SCAN's structures and spins, at each charge within 0.5 eV of the lowest in r²SCAN. HSE06's and rev-vdW-DF2's formation energies haven't been checked against measurements. The 4f electrons of Er are held in the core, in the metal too, which may move all these values alike by some tenths of an eV.", "r²SCAN": {"program": "VASP, shifted towards our DFT code", "charge": 0, "energy_eV": -0.5}, "HSE06": {"program": "our DFT code", "charge": 0, "energy_eV": -0.43, "by_charge_with_fermi_level_at_valence_band_top_eV": {"0": -0.43}}, "rev-vdW-DF2": {"program": "VASP, shifted towards our DFT code", "charge": 0, "energy_eV": -0.08}, "agreement": {"on_the_sign": "too near zero to tell", "spread_eV": 0.42, "spread_as_percent_of_the_mean_size": 125}}, "explaining_quantities": {"about": "These are for the first supercell, and the charges that came out stable, except those whose energy is only an estimate. Each functional relaxes from the last one's structure, and stops once it's predicted to gain under 8 meV more (16 in r²SCAN, after its first step), so distances may be a few hundredths of an Å off its own minimum, or still the last one's. One k-point can split bonds that should be equal, by as much as 6% for a soft centre in a narrow gap, and so a splitting of that size doesn't show a real distortion. A guest's move off its site may be false too. Orbitals are Kohn–Sham ones at the supercell's one k-point, which misses the band edges, and count from that functional's own valence-band top with no correction for the cell's charge, so they aren't transition levels. The nearest atoms needn't all be bonded.", "host_band_edges_on_r²SCAN's_structure_with_the_mean_potentials_aligned": {"r²SCAN": {"valence_band_top_eV": 0.0, "conduction_band_bottom_eV": 1.87}, "HSE06": {"valence_band_top_eV": -0.21, "conduction_band_bottom_eV": 1.94}}, "host_static_permittivity_in_r²SCAN_principal_values": [11.2, 11.2, 11.2], "r²SCAN": {"moments_and_shares": "within VASP's atomic spheres", "nearest_atoms_of_the_replaced_atom_Å": {"As": [2.47, 2.47, 2.47, 2.47]}, "by_charge": {"0": {"no_atom_moved_in_this_functional": true, "nearest_atoms_Å": {"As": [2.7, 2.7, 2.7, 2.71]}, "guest_off_its_site_Å": 0.03, "largest_move_of_a_host_atom_Å": 0.26, "the_cell's_moment_μB": 0, "highest_filled_orbital": {"eV": -0.41, "percent_on_the_guest": 12}, "lowest_empty_orbital": {"eV": 2.16, "percent_on_the_guest": 20}}}}, "HSE06": {"moments_and_shares": "Hirshfeld's and Voronoi's, in our DFT code", "nearest_atoms_of_the_replaced_atom_Å": {"As": [2.47, 2.47, 2.47, 2.47]}, "by_charge": {"0": {"nearest_atoms_Å": {"As": [2.73, 2.73, 2.73, 2.74]}, "guest_off_its_site_Å": 0.03, "largest_move_of_a_host_atom_Å": 0.28, "the_cell's_moment_μB": 0, "highest_filled_orbital": {"eV": -0.46, "percent_on_the_guest": 4}, "lowest_empty_orbital": {"eV": 2.46, "percent_on_the_guest": 7}}}}, "DD-RSH-CAM": {"moments_and_shares": "Hirshfeld's and Voronoi's, in our DFT code", "nearest_atoms_of_the_replaced_atom_Å": {"As": [2.47, 2.47, 2.47, 2.47]}, "by_charge": {"0": {"nearest_atoms_Å": {"As": [2.75, 2.75, 2.75, 2.75]}, "guest_off_its_site_Å": 0.03, "largest_move_of_a_host_atom_Å": 0.29, "the_cell's_moment_μB": 0, "highest_filled_orbital": {"eV": -0.45, "percent_on_the_guest": 4}, "lowest_empty_orbital": {"eV": 2.56, "percent_on_the_guest": 7}}}}}, "structure": {"host": {"relaxed_in": "r²SCAN", "relaxed_by": "our DFT code", "cell": {"a": 5.781}, "sites": [["In", "1a", 0, 0, 0], ["Al", "3c", 0, 0.5, 0.5], ["As", "4e", 0.2605, 0.2605, 0.2605]], "starting_structure": "an ordered model of a disordered alloy, made by putting other elements into a structure from the Materials Project or the Crystallography Open Database and relaxing it with the learned potential PET-OMat"}, "defect_in_r²SCAN": {"supercell_vectors_Å": [[-5.781, -5.781, 5.781], [-5.781, 5.781, 5.781], [-5.781, 0.0, -11.561]], "the_16_nearest_atoms_from_the_guest_by_charge_Å": {"0": [["As", 1.71, 1.47, 1.49], ["As", -1.66, -1.54, 1.47], ["As", -1.69, 1.47, -1.51], ["As", 1.66, -1.54, -1.49], ["In", 0.03, 2.88, 2.89], ["In", -0.01, 2.88, -2.92], ["In", 0.02, -2.95, 2.89], ["Al", -2.95, -0.05, 2.91], ["In", 0.0, -2.94, -2.91], ["Al", -2.96, 2.92, -0.02], ["Al", 2.96, -0.05, -2.92], ["Al", 2.98, 2.92, -0.01], ["Al", 2.97, -0.03, 2.93], ["Al", -2.96, -0.03, -2.94], ["Al", -2.96, -2.98, 0.01], ["Al", 2.97, -2.98, -0.03]]}}}, "notes": {"on all the methods": ["Charges from +4 to −2 were calculated, in a supercell of 48 atoms whose images lie 10.0 Å apart. There, at one mean-value k-point, away from Γ, VASP relaxed 41 defect structures with PBEsol, and then, with r²SCAN, the best at each charge that the defect held. A relaxation stops, often at its first step in the second functional, once it is predicted to gain under 4 meV more in the first or 8 meV in the second (16 after its first step), and that gain is counted. One that runs out of steps may have up to 50 meV left. The size correction (after Kumagai and Oba) uses a static permittivity of 11.2. Of the structures in PBEsol, 8 began from random distortions, at charges of 0 and −1. Where PBEsol left other forms near the best there, the lowest few were relaxed in r²SCAN too. Last, four in PBEsol began from the best structure of a nearby charge. That stage found no clearly lower state that is counted.", "The 4f electrons of Er are held in the core, so any band edge, level or trapping that they would bring is left out.", "An electron that might trap itself beside it wasn't sought.", "Only the nearest neighbours are listed, so longer bonds may be left out.", "Every value leaves out spin–orbit coupling, which in r²SCAN narrows the host's gap by 0.10 eV (5%).", "The host was relaxed with its symmetry kept. On a coarser k-mesh that both codes took, VASP's gap with the supercell's PAW files differs from our DFT code's in HSE06 by +0.001 eV (+0.0%), and in DD-RSH-CAM by +0.015 eV (+0.7%).", "DD-RSH-CAM's share of exact exchange comes from the electronic permittivity in r²SCAN, and wasn't made self-consistent. Fitted to the screening in the random-phase approximation on r²SCAN's bands, its inverse range is 1.19 Å⁻¹.", "The search can still miss a lower structure. In 91 settled defects of a random sample, twelve further random starting structures at each charge that they held lowered the least energy at some Fermi level by over 0.1 eV in 11, in r²SCAN's first supercell. The median of those falls was 0.4 eV (17% of the gap), and the largest 1.9 eV. Counting unstable charges too, 27 of 424 states fell by over 0.1 eV. This record's values include no such further random structures.", "To scale any error here, 0.1 eV is 4.6% of this crystal's gap in HSE06. The tests and other runs of ours that the methods' notes cite mostly used earlier builds of the programs."], "on r²SCAN": ["Aligned by the mean electrostatic potential, HSE06's valence-band top lies 0.21 eV below r²SCAN's, and its conduction-band bottom 0.07 eV above r²SCAN's, whose gap is 1.87 eV with the supercell's settings. Unless it is said below, a deep level stays put while those edges move, so its depth changes by that edge's shift.", "With r²SCAN, VASP also relaxed the states that are stable or nearly so in a larger supercell, of 96 atoms whose images lie 14.2 Å apart, and corrected them likewise. That changed their energies by +0.02 eV at 0. The results include those changes, while the structures are the first cell's. Any other charge takes the change of the nearest one that was repeated. Counting from the valence-band top, the first cell alone gave no level in the gap.", "The defect is neutral at every Fermi level, with no level in the gap. No negative state was found to be stable in the gap (though the crossing (0/−1) lies only 0.36 eV inside the conduction band).", "At a charge of 0, it has 4 As at 2.70 Å, where Al had 4 As at 2.47 Å.", "These energies put the crystal 11 meV per atom above its competing phases of other formulas, which is within the functional's error, so it is taken as level with them, which narrows the chemical potentials' range or fixes them.", "With the Fermi level at the valence-band top, the formation energy is 4.71 eV at a charge of +4, 4.37 eV at +3 and 3.24 eV at +2. By these runs those charges are never stable, and in a larger cell the defect may not keep them.", "At a charge of −1 and −2, where it isn't stable, the last carriers may be the band's own, which only so small a cell holds near the defect.", "The chemical potentials rest on energies at 0 K in r²SCAN, by our DFT code, of the elements, the host and any competing phases, each relaxed within its symmetry and searched for lower magnetic states in small cells. Those phases were picked from lists of known and predicted crystals by earlier calculations and learned potentials' estimates, so one may have been missed. Unmeasured cells that seem to be only the host with a little of the guest weren't counted.", "The formation energy depends only on the difference between the two chemical potentials, and other pairs may give the same.", "In our DFT code's runs too the 4f electrons of Er were held in the core, which can put a potential that is counted from the metal some tenths of an eV off."], "on HSE06": ["Our DFT code then relaxed the perfect cell and seven of the defect's structures in HSE06, on the same lattice. The perfect cell's atoms moved by up to 0.01 Å, which gained 0.00 eV, and the defect's structures were given the same moves beforehand. The valence-band top and the gap of 2.15 eV are HSE06's by our DFT code for the crystal's own cell, whose atoms were relaxed likewise, but on a k-mesh and with its symmetry kept. That hardly changed the gap.", "At each structure's end our DFT code searched for a lower electronic state, with the net spin free. The atoms were held in that search, so it can miss a state that is lower only once they have moved. At a charge of +3 it found a state 0.04 eV lower, with a net moment of 1.0 μB, which isn't counted, since a carrier is in a band or a wide orbital there, which gains too much by exchange with itself in so small a cell.", "With r²SCAN, VASP also relaxed the states that are stable or nearly so in a larger supercell, of 96 atoms whose images lie 14.2 Å apart, and corrected them likewise. That changed their energies by +0.02 eV at 0. HSE06 wasn't run in that cell, and its energies at those charges are given the same changes. Any other charge takes the change of the nearest one that was repeated.", "The defect is neutral at every Fermi level, with no level found in the gap. No positive state was found to be stable in the gap. No negative state was found to be stable in the gap (though the crossing (0/−1) lies only 0.29 eV inside the conduction band).", "Counting from the valence-band top, the study from r²SCAN's energies, in the same gap, has no level in the gap.", "At a charge of 0, it has 4 As at 2.73 Å, where Al had 4 As at 2.47 Å.", "The defect's own relaxation in HSE06 gained 0.02 eV at +4, 0.02 eV at +3, 0.02 eV at +2, 0.01 eV at +1, 0.01 eV at 0, 0.01 eV at −1 and 0.01 eV at −2."], "on DD-RSH-CAM": ["Our DFT code then relaxed the perfect cell and seven of the defect's structures in DD-RSH-CAM, on the same lattice. The perfect cell's atoms hardly moved. The valence-band top and the gap of 2.26 eV are DD-RSH-CAM's by our DFT code for the crystal's own cell, whose atoms were relaxed likewise, but on a k-mesh and with its symmetry kept. That hardly changed the gap. DD-RSH-CAM's share of exact exchange falls from 100% at short range to 11% at long range, which is the inverse of the crystal's electronic permittivity, and is half way between at 0.4 Å.", "At each structure's end our DFT code searched for a lower electronic state, with the net spin free. The atoms were held in that search, so it can miss a state that is lower only once they have moved. At a charge of +3 it found a state 0.04 eV lower, with a net moment of 1.0 μB, which isn't counted, since a carrier is in a band or a wide orbital there, which gains too much by exchange with itself in so small a cell.", "With r²SCAN, VASP also relaxed the states that are stable or nearly so in a larger supercell, of 96 atoms whose images lie 14.2 Å apart, and corrected them likewise. That changed their energies by +0.02 eV at 0. DD-RSH-CAM wasn't run in that cell, and its energies at those charges are given the same changes. Any other charge takes the change of the nearest one that was repeated.", "The defect is neutral at every Fermi level, with no level found in the gap. No positive state was found to be stable in the gap. No negative state was found to be stable in the gap (though the crossing (0/−1) lies only 0.19 eV inside the conduction band).", "Counting from the valence-band top, the study from r²SCAN's energies, in HSE06's gap of 2.2 eV, has no level in the gap.", "At a charge of 0, it has 4 As at 2.75 Å, where Al had 4 As at 2.47 Å.", "The defect's own relaxation in DD-RSH-CAM gained 0.02 eV at +4, 0.02 eV at +3, 0.02 eV at +2, 0.01 eV at +1, 0.01 eV at 0, 0.01 eV at −1 and 0.01 eV at −2."]}, "run_times": ["HSE06 single point, with a search for lower states, in our DFT code (48 atoms): 688 s on 8 vCPUs (Intel Xeon).", "HSE06 relaxation, with a search for lower states, in our DFT code, 8 runs (48 atoms): 276 to 1,455 s each on 8 vCPUs (AMD EPYC, Intel Xeon).", "HSE06 band edges of the host in our DFT code, 2 runs (8 atoms): 19 to 20 s each on 16 vCPUs (Intel Xeon).", "HSE06 relaxation of the host's own cell in our DFT code (8 atoms): 13 s on 8 vCPUs (AMD EPYC).", "DD-RSH-CAM single point, with a search for lower states, in our DFT code (48 atoms): 618 s on 8 vCPUs (Intel Xeon).", "DD-RSH-CAM relaxation, with a search for lower states, in our DFT code, 8 runs (48 atoms): 112 to 1,304 s each on 8 vCPUs (AMD EPYC, Intel Xeon).", "DD-RSH-CAM band edges of the host in our DFT code, 2 runs (8 atoms): 24 to 26 s each on 16 vCPUs (Intel Xeon).", "DD-RSH-CAM relaxation of the host's own cell in our DFT code (8 atoms): 19 s on 8 vCPUs (AMD EPYC).", "HSE06 single point of a reference in our DFT code, 2 runs (1 to 2 atoms): 11 to 21 s each on 8 vCPUs (AMD EPYC).", "r²SCAN single point, with a search for lower states, in our DFT code, 2 runs (48 atoms): 41 to 56 s each on 8 vCPUs (AMD EPYC, Intel Xeon).", "r²SCAN single point of a reference in our DFT code, 2 runs (1 to 2 atoms): 3 to 5 s each on 8 vCPUs (AMD EPYC)."]}